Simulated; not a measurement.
{"formula": "Ag2SbTe2", "space_group": "P-1", "property": "plasma frequency and Fermi velocity", "method": {"name": "r²SCAN+rVV10", "program": "The DFT code and BoltzTraP2 26.3.1", "known_error": "In our tests on 28 metals, its plasma frequencies missed the measured ones by 13% in the median and were mostly too high, most of all in the magnets Fe and FeSn, at 1.7 and 2.6 times the measured."}, "notes": ["The remaining notes are on the crystal's structure and ground state.", "r²SCAN+rVV10 puts Cu's and Ag's filled d levels too high, so such a compound's gap is typically 0.6 to 1.1 eV too narrow, and can close."], "caution": "Some of these results are doubtful; see the notes after them.", "values": {"plasma_frequency_eV": null, "rms_fermi_velocity_1e5_m_per_s": null, "resistivity_times_mean_free_path_1e-16_ohm_m2": null}, "structure": {"cell": {"a": 4.699, "b": 6.902, "c": 9.862, "alpha": 101.41, "beta": 103.29, "gamma": 109}, "sites": [["Ag", "2i", -0.0151, 0.173, 0.3243], ["Ag", "2i", 0.3267, 0.6413, 0.5056], ["Sb", "2i", 0.2712, 0.5648, 0.9072], ["Te", "2i", 0.2003, 0.2668, 0.6426], ["Te", "2i", 0.64, 0.9169, 0.8334]], "relaxed_in": "r²SCAN+rVV10", "starting_structure": "a calculated one from the Alexandria database"}, "ground_state": {"method": "r²SCAN+rVV10", "program": "dft", "energy_above_hull_meV_per_atom": 80, "magnetic_order": "none"}, "notes_on_the_results": {"notes": ["BoltzTraP2 interpolated the bands from 9181 irreducible k-points. The sums over the Fermi surface are at 300 K, without spin–orbit coupling. The plasma frequency is Drude's, unscreened. All electrons are taken to have one mean free path λ, which isn't calculated. Correlations that make electrons heavier are left out. The figures below failed a check, so they are only a guide, and aren't given as values.", "The plasma frequency is 0.24 eV at 17° from the normal to the ab plane, 0.19 at 32° from a and 0.17 at 13° from b, with a root mean square of 0.20. The root-mean-square velocity is 2.55 × 10⁵ m/s. On their own k-mesh, these sums have 0.007 states per eV and atom at the Fermi level.", "The resistivity times λ is 2600 × 10⁻¹⁶ Ω m² at 24° from [111], 3700 at 25° from [10−1] and 4400 at 9° from b, with a harmonic mean of 3400. A product of over 999 isn't given as a value, since it is only rough, and the k-mesh's noise can make it far too low.", "With under 0.02 states per eV and atom at the Fermi level the sums are unsure, since the k-meshes may miss or misjudge such small pockets of carriers. The valence and conduction bands overlap by next to nothing, if at all, so the number of carriers depends strongly on the temperature.", "A plasma frequency under 0.2 eV may be mostly the k-mesh's noise.", "The remaining notes are on the crystal's structure and ground state.", "The crystal's relaxation moved far from the starting structure."]}, "run_times": {"this_property": ["r²SCAN+rVV10 single point with band energies, 17 runs (10 atoms, 100 k-points): from 15 s (bands at 141 k-points) to 53 s (bands at 1,311 k-points) on 16 vCPUs (AMD EPYC), summing to 10 min.", "BoltzTraP2, band interpolation and Boltzmann transport, 3 runs (10 atoms, 3 bands): from 2 s (141 irreducible k-points) to 5 s (1,042 irreducible k-points) on 4 vCPUs (AMD EPYC), summing to 9 s.", "BoltzTraP2, band interpolation and Boltzmann transport, 2 runs (10 atoms, 3 bands): 47 s (3,194 irreducible k-points) and 4.2 min (9,181 irreducible k-points) on 32 vCPUs (AMD EPYC).", "Together these used 5.3 vCPU-hours."]}}